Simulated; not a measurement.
{"property": "hyperfine couplings of a paramagnetic defect, as ESR and ENDOR would see them", "host": "rutile SnO₂", "formula": "SnO2", "defect": "Ga on a site of Sn next to a vacancy of O", "symbol": "Ga_Sn–v_O", "charge": 2, "spin_S": "1/2", "method": "Every coupling is calculated by DFT, and not measured, in the plane-wave PAW program VASP 6.6.1 (a patched build), with the tensors as in Szász, Hornos, Marsman and Gali (Phys. Rev. B 88, 075202). Each is under its method's name: the screened hybrid HSE06; DD-PBE0, an unscreened hybrid with a share of 1/ε∞ = 0.243 of exact exchange (with ε∞ from r²SCAN in our DFT code); the meta-GGA r²SCAN; or the GGA PBEsol. With less exact exchange a trapped carrier tends to spread further. The cell has 120 sites, on r²SCAN's lattice from our DFT code, with the Γ point alone, a cutoff of 405 eV and the PAW files Ga_d_GW, O and Sn_d_GW. The starting structure and the spin came from an earlier search over sites, shapes and spins, in r²SCAN and HSE06 in our DFT code. HSE06 relaxed it at that spin, aiming at forces under 0.05 eV/Å. Each method was then made self-consistent at that one structure and spin, from HSE06's orbitals. The contact term includes VASP's perturbative term for the core's polarisation at O, which VASP finds with a GGA's potential in every method. It leaves out the frozen core's polarisation at Ga and Sn. The calculation is scalar-relativistic, with no spin–orbit coupling, and so has no g shift and no orbital term. It has no vibrations either. Nuclear spins, moments and abundances are from EasySpin's table, after Stone (IAEA INDC(NDS)-0658 and 0650).", "lab_check": "For nuclei other than transition-metal guests' own, the method passed its check against 73 measured couplings of 45 centres: HSE06's median error in a coupling's size was 7%, with 65 within 30%. DD-PBE0's was 7%, r²SCAN's 10% and PBEsol's 19%. HSE06's median error in 16 measured quadrupole couplings' sizes was 8%, and 58 of 71 centres had the point group of their source's model. Signs weren't checked, and many of the measured values were read from abstracts or from others' tables. Another 8 measured centres have no finished calculation.", "known_error": "In tests in HSE06 on a few centres, the largest coupling of the atom with the most spin changed by up to 7% in a cell twice as large (5 centres, in SiC, AlN, Si₃N₄ and HfO₂), by up to 3% with a higher cutoff and finer grids (9 centres), and by under 1% when relaxed further (10). In the first two of those tests, weaker couplings changed by up to 11% and 6%. All of those were at the Γ point. For five more centres in smaller cells of InGaZnO₄, In₂O₃ and ZnO, three of them at a mean-value point, the higher cutoff and finer grids changed none by over 4%. In narrower gaps the spin reaches further, and the errors are larger: for Se⁺ in Si, in PBEsol, 512 sites on a mesh changed the nearest Si's coupling by about 20%, and a weaker one by over a factor of two. Each PAW file was tested on a few small radicals or free ions, against all-electron X2C in PySCF in the same functional, with the coupling's operator by our own code. Each isotope below has VASP's error in a for the worst test with s-like spin, and for the worst with pure p or d spin, whose a comes from polarisation alone, where there was such a test. Those errors are percentages of the all-electron HSE06 value, and a positive one lies on the side away from zero. With p or d spin, much of r²SCAN's and PBEsol's difference from HSE06 in a is this error in the core's treatment, so b and the atoms' spins compare the functionals more fairly. The field gradients weren't tested in that way. Quadrupole couplings of B, Zn, Ga, Ge and In may be somewhat off. Searching 61 defects again, with three times the random moves, found a lower state at 7 of their 183 stable charges (4%).", "definitions": "Couplings are for H = S·A·I, with the state's whole spin S, and include the sign of the isotope's magnetic moment. The isotropic part a is the contact term. The axial part b is half of the dipolar principal value of largest size, so an axial tensor has a + 2b along its axis and a − b across it. At g = 2, 28.0 MHz splits a line by 1 mT. Vzz is the electric field gradient's principal value of largest size, and η is |Vxx − Vyy|/|Vzz|. In the methods other than HSE06, b and Vzz are from the principal values whose axes lie nearest to HSE06's. An atom's spin is the net spin, in electrons, of all the space that is nearer to it than to any other atom, so a vacancy's is shared among its neighbours. The parts by angular momentum are those within its PAW sphere, which misses much of a diffuse orbital and can take in some of a neighbour's. Places are in Å from the defect's middle. They and the axes are in the Cartesian frame of the primitive cell below. A small v is a vacancy.", "structure_in_HSE06": {"in_words": "One Ga lies 0.40 Å from a 6-fold site of Sn, with 5 O at 1.84 to 2.19 Å. A 3-fold site of O is empty, 2.40 Å from the Ga.", "atoms_as_element_x_y_z_spin": ["Ga 0.60 -0.60 0.85 -0.01", "O 1.30 -1.29 2.41 0.00", "O 1.20 -1.19 -0.84 0.00", "O -1.05 -1.66 0.76 0.03", "O 1.63 1.07 0.75 0.03", "O -0.57 0.57 2.27 0.90", "Sn 0.48 -0.48 -2.58 0.00", "Sn -2.24 2.25 -0.84 0.00", "O -2.90 1.10 -2.38 0.00", "O 1.69 1.13 -2.42 0.00", "O -1.10 2.92 -2.39 0.00", "O -2.92 1.12 0.72 0.01", "O -1.11 -1.71 -2.43 0.00", "O -1.13 2.94 0.72 0.01"]}, "spin_on_all_atoms_by_element": {"HSE06": {"Ga": -0.01, "O": 1.02, "Sn": -0.01}, "DD-PBE0": {"Ga": -0.01, "O": 1.02, "Sn": -0.01}, "r²SCAN": {"Ga": -0.01, "O": 1.03, "Sn": -0.02}, "PBEsol": {"Ga": -0.01, "O": 1.03, "Sn": -0.03}}, "isotopes": {"⁶⁹Ga": {"I": "3/2", "γ/2π_MHz/T": 10.248, "Q_barn": 0.171, "natural_abundance_percent": 60.108, "tests_on_radicals": {"with s-like spin": {"all_electron_a_in_HSE06_MHz": 1783, "VASP's_error_percent": {"HSE06": -1, "r²SCAN": -3, "PBEsol": 0}}, "with pure p spin": {"all_electron_a_in_HSE06_MHz": -310, "VASP's_error_percent": {"HSE06": 22, "r²SCAN": 31, "PBEsol": 5}}, "VASP's_error_in_b_in_HSE06_percent": -2}}, "¹⁷O": {"I": "5/2", "γ/2π_MHz/T": -5.774, "Q_barn": -0.0256, "natural_abundance_percent": 0.038, "tests_on_radicals": {"with s-like spin": {"all_electron_a_in_HSE06_MHz": -275, "VASP's_error_percent": {"HSE06": 3, "r²SCAN": 15, "PBEsol": 6}}, "with pure p spin": {"all_electron_a_in_HSE06_MHz": -58.8, "VASP's_error_percent": {"HSE06": 5, "r²SCAN": 69, "PBEsol": 19}}, "VASP's_error_in_b_in_HSE06_percent": 2}}, "¹¹⁹Sn": {"I": "1/2", "γ/2π_MHz/T": -15.966, "natural_abundance_percent": 8.59, "tests_on_radicals": {"with s-like spin": {"all_electron_a_in_HSE06_MHz": -4108, "VASP's_error_percent": {"HSE06": -2, "r²SCAN": -3, "PBEsol": 4}}, "with pure p spin": {"all_electron_a_in_HSE06_MHz": -1134, "VASP's_error_percent": {"HSE06": -9, "r²SCAN": -22, "PBEsol": 8}}, "VASP's_error_in_b_in_HSE06_percent": 0}}}, "about_the_shells": "No symmetry was imposed on the runs. The approximate point group has those of the crystal's operations that keep the nearby atoms within 0.07 Å (0.2 Å in a flexible network, if its bonds match), and the main spins and their couplings within 15%, in HSE06 or on a mesh if one was run. Spins and tensors are averaged over it, since the supercell and its k-point often have less symmetry than the defect. Where they split like nuclei by more than that, the group found is too low. A shell is the nuclei of one element that lie about as far from the defect's middle and whose principal values match within about 5% of the largest, by symmetry or by chance. Its values are their mean, and its place, neighbours and axis are those of one of them. Only the defect's own atoms, those with the most spin and the most strongly coupled are given, and none that lies nearly as close to the defect's image in the next cell. The values are for one frozen structure, whose spin can be gathered on fewer atoms than ESR finds. A real centre that hops or tunnels between like distortions shows their average, and one on another of the host's sites may differ.", "approximate_point_group": "Cs", "shells": [{"nucleus": "⁶⁹Ga", "count": 1, "role": "the defect's own", "place_Å": "0.60 -0.60 0.85", "from_the_nearest_atom_with_the_most_spin_Å": 2.19, "neighbours": "5 O at 1.84 to 2.19 Å", "spin_on_each_atom": {"HSE06": -0.008, "DD-PBE0": -0.008, "r²SCAN": -0.009, "PBEsol": -0.007}, "spin_in_its_sphere_in_HSE06": {"s": -0.002, "p": -0.005, "d": -0.002}, "isotropic_a_MHz": {"HSE06": -28.9, "DD-PBE0": -28.8, "r²SCAN": -33.6, "PBEsol": -37.8}, "axial_b_MHz": {"HSE06": -1.07, "DD-PBE0": -1.07, "r²SCAN": -1.24, "PBEsol": -0.93}, "principal_values_in_HSE06_MHz": [-31.1, -28.8, -27.0], "quadrupole_coupling_eQVzz/h_MHz": {"HSE06": 38.3, "DD-PBE0": 38.3, "r²SCAN": 36.0, "PBEsol": 33.1}, "η_in_HSE06": 0.34}, {"nucleus": "¹⁷O", "count": 1, "role": "the one with the most spin in HSE06", "place_Å": "-0.57 0.57 2.27", "neighbours": "1 Ga at 2.19 Å and 2 Sn at 2.20 to 2.21 Å", "spin_on_each_atom": {"HSE06": 0.905, "DD-PBE0": 0.903, "r²SCAN": 0.765, "PBEsol": 0.5}, "spin_in_its_sphere_in_HSE06": {"s": 0.013, "p": 0.721}, "isotropic_a_MHz": {"HSE06": -53.3, "DD-PBE0": -52.9, "r²SCAN": -92.0, "PBEsol": -19.6}, "core's_part_of_a_in_HSE06_MHz": 115, "axial_b_MHz": {"HSE06": -132, "DD-PBE0": -132, "r²SCAN": -113, "PBEsol": -71.3}, "principal_values_in_HSE06_MHz": [-318, 79.1, 78.6], "axis_of_b_in_HSE06": "0.71 0.71 0.00", "quadrupole_coupling_eQVzz/h_MHz": {"HSE06": -13.2, "DD-PBE0": -13.2, "r²SCAN": -10.1, "PBEsol": -3.48}, "η_in_HSE06": 0.2}, {"nucleus": "¹¹⁹Sn", "count": 1, "place_Å": "0.40 -0.39 4.00", "from_the_nearest_atom_with_the_most_spin_Å": 2.2, "neighbours": "6 O at 2.02 to 2.20 Å", "spin_on_each_atom": {"HSE06": -0.006, "DD-PBE0": -0.006, "r²SCAN": -0.007, "PBEsol": -0.006}, "spin_in_its_sphere_in_HSE06": {"s": -0.003, "p": -0.006, "d": -0.003, "f": 0.001}, "isotropic_a_MHz": {"HSE06": 118, "DD-PBE0": 118, "r²SCAN": 128, "PBEsol": 149}, "axial_b_MHz": {"HSE06": 6.2, "DD-PBE0": 6.12, "r²SCAN": 6.01, "PBEsol": 4.25}, "principal_values_in_HSE06_MHz": [130, 114, 109], "axis_of_b_in_HSE06": "0.52 -0.52 0.67"}, {"nucleus": "¹¹⁹Sn", "count": 1, "place_Å": "-2.13 2.14 2.34", "from_the_nearest_atom_with_the_most_spin_Å": 2.21, "neighbours": "6 O at 2.02 to 2.21 Å", "spin_on_each_atom": {"HSE06": -0.006, "DD-PBE0": -0.005, "r²SCAN": -0.006, "PBEsol": -0.005}, "spin_in_its_sphere_in_HSE06": {"s": -0.003, "p": -0.006, "d": -0.002, "f": 0.001}, "isotropic_a_MHz": {"HSE06": 98.7, "DD-PBE0": 98.9, "r²SCAN": 106, "PBEsol": 124}, "axial_b_MHz": {"HSE06": 4.71, "DD-PBE0": 4.65, "r²SCAN": 4.62, "PBEsol": 3.19}, "principal_values_in_HSE06_MHz": [108, 95.3, 92.7], "axis_of_b_in_HSE06": "-0.71 0.71 0.02"}, {"nucleus": "¹¹⁹Sn", "count": 2, "place_Å": "2.66 2.02 -0.82", "from_the_nearest_atom_with_the_most_spin_Å": 4.7, "neighbours": "6 O at 2.05 to 2.11 Å", "spin_on_each_atom": {"HSE06": 0.0, "DD-PBE0": 0.0, "r²SCAN": 0.0, "PBEsol": 0.0}, "spin_in_its_sphere_in_HSE06": {"d": 0.001}, "isotropic_a_MHz": {"HSE06": 19.7, "DD-PBE0": 19.3, "r²SCAN": 35.1, "PBEsol": 26.6}, "axial_b_MHz": {"HSE06": -1.43, "DD-PBE0": -1.45, "r²SCAN": -1.28, "PBEsol": -0.88}, "principal_values_in_HSE06_MHz": [21.2, 21.1, 16.9], "axis_of_b_in_HSE06": "-0.54 -0.50 0.68"}, {"nucleus": "¹⁷O", "count": 2, "place_Å": "-1.05 -1.66 0.76", "from_the_nearest_atom_with_the_most_spin_Å": 2.74, "neighbours": "1 Ga at 1.96 Å and 2 Sn at 2.11 Å", "spin_on_each_atom": {"HSE06": 0.029, "DD-PBE0": 0.029, "r²SCAN": 0.052, "PBEsol": 0.06}, "spin_in_its_sphere_in_HSE06": {"s": 0.001, "p": 0.026}, "isotropic_a_MHz": {"HSE06": -4.62, "DD-PBE0": -4.52, "r²SCAN": -7.39, "PBEsol": -2.74}, "core's_part_of_a_in_HSE06_MHz": 4.36, "axial_b_MHz": {"HSE06": -5.59, "DD-PBE0": -5.64, "r²SCAN": -9.04, "PBEsol": -9.39}, "principal_values_in_HSE06_MHz": [-15.8, 1.08, 0.86], "axis_of_b_in_HSE06": "-0.15 0.85 0.51", "quadrupole_coupling_eQVzz/h_MHz": {"HSE06": 6.52, "DD-PBE0": 6.5, "r²SCAN": 5.88, "PBEsol": 5.69}, "η_in_HSE06": 0.31}, {"nucleus": "¹¹⁹Sn", "count": 2, "place_Å": "2.66 2.10 5.55", "from_the_nearest_atom_with_the_most_spin_Å": 4.85, "neighbours": "6 O at 2.04 to 2.10 Å", "spin_on_each_atom": {"HSE06": 0.0, "DD-PBE0": 0.0, "r²SCAN": 0.0, "PBEsol": -0.001}, "isotropic_a_MHz": {"HSE06": 12.2, "DD-PBE0": 12.2, "r²SCAN": 20.4, "PBEsol": 21.4}, "axial_b_MHz": {"HSE06": -0.67, "DD-PBE0": -0.68, "r²SCAN": -0.48, "PBEsol": -0.21}, "principal_values_in_HSE06_MHz": [12.9, 12.9, 10.9], "axis_of_b_in_HSE06": "0.58 0.45 0.68"}, {"nucleus": "¹¹⁹Sn", "count": 1, "place_Å": "2.74 -2.75 2.37", "from_the_nearest_atom_with_the_most_spin_Å": 4.7, "neighbours": "6 O at 2.04 to 2.08 Å", "spin_on_each_atom": {"HSE06": 0.0, "DD-PBE0": 0.0, "r²SCAN": -0.001, "PBEsol": -0.001}, "isotropic_a_MHz": {"HSE06": 10.6, "DD-PBE0": 10.8, "r²SCAN": 15.6, "PBEsol": 23.3}, "axial_b_MHz": {"HSE06": 0.32, "DD-PBE0": 0.32, "r²SCAN": 0.38, "PBEsol": 0.32}, "principal_values_in_HSE06_MHz": [11.3, 10.3, 10.3], "axis_of_b_in_HSE06": "0.71 -0.71 -0.01"}], "agreement_between_methods": {"about": "Each is against HSE06. The overlap is 1 − Σ|s − s′|/Σ(|s| + |s′|) over all atoms, and is 1 where their spins are the same. The counts and the mean are over the shells above that have a principal value of 5 MHz or more in HSE06, and the mean is of the changes' sizes, in the principal value whose axis lies nearest to that of HSE06's largest. DD-PBE0 has nearly HSE06's share of exact exchange in this host, so their agreement is little test.", "DD-PBE0": {"overlap_of_the_atoms'_spins": 1.0, "shells_with_the_same_sign_of_a": "8 of 8", "same_strongest_shell": true, "mean_change_in_the_largest_principal_value_percent": 1}, "r²SCAN": {"overlap_of_the_atoms'_spins": 0.86, "shells_with_the_same_sign_of_a": "8 of 8", "same_strongest_shell": true, "mean_change_in_the_largest_principal_value_percent": 34}, "PBEsol": {"overlap_of_the_atoms'_spins": 0.61, "shells_with_the_same_sign_of_a": "8 of 8", "same_strongest_shell": true, "mean_change_in_the_largest_principal_value_percent": 46}}, "host_crystal": {"space_group": "P4_2/mnm", "primitive_cell_Å": ["0.0000 0.0000 3.2007", "4.7596 0.0000 0.0000", "0.0000 4.7596 0.0000"], "supercell_matrix": [[-2, 2, -1], [2, -1, -2], [-2, -2, 1]], "nearest_image_Å": 12.4}, "run_times": ["a rough start in PBEsol or PBEsol+U, an HSE06 relaxation, and the couplings in HSE06 and then in the three other methods, in VASP (119 atoms): 6,162 s on 16 vCPUs (AMD EPYC)."]}